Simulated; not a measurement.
{"formula": "RuIr2Cu", "space_group": "P4/mmm", "property": "orbital make-up of the electronic states", "method": {"name": "r²SCAN, with Löwdin's projections of the states", "program": "our DFT code", "known_error": "In our tests on 61 crystals, our DFT code and VASP agreed within 0.05 eV on a centre and 1 point on a share nine times in ten, but another choice of orbitals often changes a share by 10 to 60% of itself, and typically moves a centre by 0.1 eV, or by 0.3 for an early metal's d and 0.7 for a metal's p."}, "notes": ["Our DFT code projects the states on free atoms' orbitals, made orthogonal by Löwdin's method, and our own script averages over energy, so counts and shares are approximate.", "A shell's centre is the mean energy of the middle 80% of its filled states, over all its element's atoms, and its marks are the means around their 10% and 90% points. Its count includes its share of the bonds, so a formally empty shell has one too.", "Energies are from the Fermi level, and states are counted down to −12 eV. A shell may have gaps between its marks, so its centre is a mean and needn't be a level. Weight in a distant band can pull a mark far out, and the centre too.", "Densities of states are of both spins, and are converged to about 5%, except beside narrow peaks and in dips. Those at the Fermi level are averaged over about 0.1 eV, so beside a steep edge they take in its tail.", "The rest of the states lies in shells that aren't named, such as most elements' outer s, or in no orbital, as between the atoms. Most metals' empty p shells aren't projected on, so their neighbours' counts and shares take in part of that weight.", "These states are calculated without spin–orbit coupling, which would split Ir 5d."], "structure": {"cell": {"a": 2.706, "c": 7.335}, "sites": [["Ru", "1a", 0, 0, 0], ["Ir", "2h", 0.5, 0.5, 0.2511], ["Cu", "1b", 0, 0, 0.5]], "relaxed_in": "r²SCAN", "starting_structure": "a calculated one from the Alexandria database"}, "values": {"filled_shells": {"Ru 4d": {"electrons_per_atom": 7.1, "centre_eV": -3.53, "lower_mark_eV": -6.3, "upper_mark_eV": -0.8}, "Ir 5d": {"electrons_per_atom": 7.9, "centre_eV": -3.41, "lower_mark_eV": -6.1, "upper_mark_eV": -0.7}, "Cu 3d": {"electrons_per_atom": 9.7, "centre_eV": -2.92, "lower_mark_eV": -4.7, "upper_mark_eV": -1.4}}, "states_at_the_fermi_level_per_eV_per_atom": 0.82, "mean_states_per_eV_per_atom_in_ranges_from_the_fermi_level": {"−1.5 to 0 eV": 1.11, "−0.3 to 0 eV": 0.83, "0 to 0.3 eV": 0.69, "0 to 1.5 eV": 0.87}, "shares_at_the_fermi_level_percent": {"Ir 5d": 56, "Ru 4d": 29, "Cu 3d": 8, "the rest": 7}, "states_at_the_fermi_level_per_eV_per_atom_of_its_element": {"Ru 4d": 0.93, "Ir 5d": 0.91, "Cu 3d": 0.27}}, "ground_state": {"method": "r²SCAN", "program": "our DFT code", "energy_above_hull_meV_per_atom": 69, "magnetic_order": "none"}, "notes_on_the_results": {"notes": ["Within 1.5 eV of the Fermi level the density of states, per eV and atom and averaged over about 0.1 eV, is highest (1.42) at −1.00 eV. Within 1.5 eV of the Fermi level it is lowest (0.64) at +0.20 eV."]}, "run_times": {"this_property": ["Our DFT code, r²SCAN single point with density of states (4 atoms, 845 k-points, 5,184-point k-mesh for the density of states): 18 s on 4 vCPUs (AMD EPYC)."]}}